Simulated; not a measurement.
{"material": "HfSSe (S–Hf–Se from the bottom) on HfSSe (Se–Hf–S from the bottom), parallel", "series": ["One layer on HfSSe (Se–Hf–S from the bottom), parallel, on a common lattice: the upper layer changes", "HfSSe (S–Hf–Se from the bottom) on one layer, parallel, on a common lattice: the lower layer changes", "Bilayers of one compound, octahedral (T), with a centre of inversion: the compound changes"], "method": "Plane-wave PAW DFT in VASP, with static nuclei and a dipole correction, for a free-standing stack. It's relaxed in r²SCAN+rVV10 at 380 eV and 12×12 k-points, and again in each of rev-vdW-DF2, optB86b-vdW and LDA, on that method's own lattice. The lattice is the lone layer's. HSE06-D3(BJ) gives single points on the r²SCAN+rVV10 structures, at 350 eV and 9×9 k-points. Levels are generalised Kohn–Sham ones, on the mesh and the lines of symmetry, or for HSE06 on its mesh and at the main method's edges and valleys. Spin–orbit coupling is left out unless it's named, and starts with spin were tried in r²SCAN+rVV10. Each layer's type of structure is assumed, and it may never have been made in that form. The whole upper layer is shifted along the cell's long diagonal, and at each shift only its mean place in the plane is held. Each stacking keeps its symmetry, which in the hollows is threefold. Barriers and stresses are read from a Fourier series through those energies and slopes. Real bilayers switch by moving their walls, so the barrier gives no coercive field. The FFT grids are set by hand, so that compared runs share them, and VASP warns wherever one is under its accurate size.", "definitions": "In the eclipsed stacking the facing anions lie over each other, and the hollow ones are a third and two thirds of the cell's long diagonal from it. A stacking's letters are its planes' sites from the bottom, with capitals for the anions and a space between layers. Two layers are parallel if the sites run the same way from the first plane of each to its second. The binding energy is against the layers alone on the same lattice, per area of one interface, and a spacing is between the facing planes of atoms.", "known_errors": ["Against measurements, r²SCAN+rVV10's mean absolute error, as a share of their mean, is 16% for the steps of BN's and four dichalcogenides' parallel stacks of 2 to 6 layers (chiefly Wang et al., arXiv:2108.07659, and Cao et al., arXiv:2407.20303; 14 values, mostly too low; 18% in changes between like cases, with 13 of 16 the right way; mark met); 2.8% for a BN bilayer's steps up to 1.7 GPa (arXiv:2609.30491; 5 values, mostly too high; 13% in changes between like cases, with 10 of 10 the right way; mark met); 6% for the splittings at K between the layers of WSe₂ (2 values; 36% in changes between like cases, with 1 of 1 the right way; mark met); 7% for bilayers' shear modes (10 values, mostly too low; 29% in changes between like cases, with 4 of 4 the right way; mark met); 6% for their breathing modes (7 values, mostly too low; 48% in changes between like cases, with 5 of 5 the right way; mark met); 51% for a shear wall's width in WS₂ (Weston et al., arXiv:1911.12664, who don't define it; 1 value, too high; mark missed); 0.3% for hexagonal layers' lattice constants, against their bulk crystals' (11 values, mostly too high; 2.2% in changes between like cases, with 53 of 53 the right way; mark met); 1.6% for the distances between layers' middles, against their bulk crystals' (13 values, mostly too high; 3.4% in changes between like cases, with 67 of 67 the right way; mark met). The marks are our own, and were set beforehand.", "Barriers and binding energies weren't checked against measurements. In an early sample of these bilayers, the bridge's energy differs from the RPA's by 6% (40 cases, and 30% at worst) in r²SCAN+rVV10, and by 77% (40 cases, mostly above, and 124% at worst) in HSE06-D3(BJ). Neither the RPA nor HSE06-D3(BJ) has its own spacings, on which that energy depends steeply.", "The LDA has no long-range dispersion. Its binding energies in an early sample of bilayers differ from r²SCAN+rVV10's by 34% (144 cases, mostly below, and 50% at worst).", "In an early sample, Quantum ESPRESSO differs from VASP by 7% (47 cases, mostly below, and at worst −9.9 against +1.9 mV) in the step, and 11% (56 cases, mostly below, and 18% at worst) in the bridge's energy. Each such percentage is the sum of the differences' sizes over the sum of the values'. A later case can differ by more than the sample's worst.", "A Janus layer's own step differs between the codes through Quantum ESPRESSO's potentials, which were made for PBE. In one MoSSe layer its step is 11% under VASP's with PseudoDojo's and 5% over with SG15's, while harder potentials move VASP's by under 2%.", "Band edges and gaps weren't checked against measurements. These methods' gaps, HSE06's included, are usually under a free layer's quasiparticle gap."], "layers_from_the_bottom": [{"layer": "HfSSe (Se–Hf–S from the bottom)", "structure": "octahedral (T)", "r²SCAN+rVV10": {"own_lattice_constant_A": 3.687, "strain_percent": 0.0, "size_of_its_own_step_V": 0.055}}, {"layer": "HfSSe (S–Hf–Se from the bottom)", "structure": "octahedral (T)", "r²SCAN+rVV10": {"own_lattice_constant_A": 3.687, "strain_percent": 0.0, "size_of_its_own_step_V": 0.055}}], "symmetry": "The pair has a centre of inversion at every shift, so no stacking has a dipole, and it isn't a sliding ferroelectric.", "lattice_constant_A": {"r²SCAN+rVV10": 3.687, "rev-vdW-DF2": 3.675, "optB86b-vdW": 3.669, "LDA": 3.618}, "binding_energy_in_the_lower_hollow_meV_per_A2": {"r²SCAN+rVV10": 17.01, "LDA": 11.88}, "stackings": {"first hollow": {"sites": "AcB CbA", "spacing_A": {"r²SCAN+rVV10": 3.151, "rev-vdW-DF2": 3.095, "optB86b-vdW": 3.099, "LDA": 2.995}, "upward_force_left_on_the_upper_layer_eV_per_A_per_cell": {"HSE06-D3(BJ)": -0.104}, "shear_mode_of_rigid_layers_per_cm": {"r²SCAN+rVV10": 9.9, "rev-vdW-DF2": 9.0, "optB86b-vdW": 9.2, "LDA": 7.1}, "breathing_mode_of_rigid_layers_per_cm": {"r²SCAN+rVV10": 27.5, "rev-vdW-DF2": 27.9, "optB86b-vdW": 27.8, "LDA": 27.7}, "gap_eV": {"r²SCAN+rVV10": 0.973, "rev-vdW-DF2": 0.531, "optB86b-vdW": 0.528, "LDA": 0.285, "HSE06": 1.365}, "valence_and_conduction_edges_against_the_vacuum_above_eV": {"r²SCAN+rVV10": [-6.136, -5.163], "rev-vdW-DF2": [-5.892, -5.361], "optB86b-vdW": [-5.845, -5.317], "LDA": [-5.795, -5.51], "HSE06": [-6.354, -4.989]}, "their_places": {"r²SCAN+rVV10": ["Γ, with 50% and 50% on the layers from the bottom", "M, with 50% and 50% on the layers from the bottom"], "rev-vdW-DF2 with spin–orbit coupling": ["Γ, with 50% and 50% on the layers from the bottom", "M, with 50% and 50% on the layers from the bottom"], "HSE06": ["Γ, with 50% and 50% on the layers from the bottom", "M, with 50% and 50% on the layers from the bottom"]}}, "second hollow": {"sites": "AcB AcB", "energy_over_the_first_hollow_meV_per_cell": {"r²SCAN+rVV10": -19.66, "optB86b-vdW": -24.81, "LDA": -34.68, "HSE06-D3(BJ)": -30.08}, "spacing_A": {"r²SCAN+rVV10": 3.025, "rev-vdW-DF2": 2.954, "optB86b-vdW": 2.961, "LDA": 2.813}, "upward_force_left_on_the_upper_layer_eV_per_A_per_cell": {"HSE06-D3(BJ)": -0.105}, "shear_mode_of_rigid_layers_per_cm": {"r²SCAN+rVV10": 14.9, "rev-vdW-DF2": 15.2, "optB86b-vdW": 15.1, "LDA": 16.0}, "breathing_mode_of_rigid_layers_per_cm": {"r²SCAN+rVV10": 29.5, "rev-vdW-DF2": 30.2, "optB86b-vdW": 29.8, "LDA": 32.5}, "gap_eV": {"r²SCAN+rVV10": 1.077, "rev-vdW-DF2": 0.634, "rev-vdW-DF2 with spin–orbit coupling": 0.491, "optB86b-vdW": 0.627, "LDA": 0.409, "HSE06": 1.477}, "valence_and_conduction_edges_against_the_vacuum_above_eV": {"r²SCAN+rVV10": [-6.138, -5.061], "rev-vdW-DF2": [-5.894, -5.26], "rev-vdW-DF2 with spin–orbit coupling": [-5.746, -5.255], "optB86b-vdW": [-5.846, -5.219], "LDA": [-5.797, -5.388], "HSE06": [-6.355, -4.878]}, "their_places": {"r²SCAN+rVV10": ["Γ, with 50% and 50% on the layers from the bottom", "M, with 50% and 50% on the layers from the bottom"], "rev-vdW-DF2 with spin–orbit coupling": ["Γ, with 50% and 50% on the layers from the bottom", "M, with 50% and 50% on the layers from the bottom"], "HSE06": ["Γ, with 50% and 50% on the layers from the bottom", "M, with 50% and 50% on the layers from the bottom"]}}, "bridge": {"sites": "midway between the hollows", "energy_over_the_first_hollow_meV_per_cell": {"r²SCAN+rVV10": 3.09, "LDA": -5.33, "HSE06-D3(BJ)": 4.81}, "spacing_A": {"r²SCAN+rVV10": 3.173, "LDA": 2.986}, "upward_force_left_on_the_upper_layer_eV_per_A_per_cell": {"HSE06-D3(BJ)": -0.102}}, "eclipsed": {"sites": "AcB BaC", "energy_over_the_first_hollow_meV_per_cell": {"r²SCAN+rVV10": 54.32, "optB86b-vdW": 50.1, "LDA": 31.19, "HSE06-D3(BJ)": 87.32}, "spacing_A": {"r²SCAN+rVV10": 3.604, "rev-vdW-DF2": 3.491, "optB86b-vdW": 3.496, "LDA": 3.372}, "upward_force_left_on_the_upper_layer_eV_per_A_per_cell": {"HSE06-D3(BJ)": -0.095}}}, "sliding_between_the_hollows": {"methods_agree_on_the_lower_hollow": "yes", "barrier_from_the_lower_hollow_meV_per_cell": {"r²SCAN+rVV10": 24.45, "LDA": 35.55}, "barrier_from_the_lower_hollow_meV_per_A2": {"r²SCAN+rVV10": 2.077, "LDA": 3.135}, "barrier_from_the_higher_hollow_meV_per_cell": {"r²SCAN+rVV10": 4.79, "LDA": 0.87}, "largest_shear_stress_out_of_the_lower_hollow_MPa": {"r²SCAN+rVV10": 402.0, "optB86b-vdW": 449.0, "LDA": 532.0}}, "r²SCAN+rVV10_along_the_long_diagonal": {"shift_from_the_eclipsed_stacking_A": [0.0, 1.064, 2.129, 2.661, 3.193, 3.725, 4.257, 5.321], "energy_meV_per_cell": [54.32, 30.75, 0.0, 3.78, 3.09, -8.88, -19.66, 27.5], "spacing_A": [3.604, 3.394, 3.151, 3.174, 3.173, 3.105, 3.025, 3.353]}, "r²SCAN+rVV10_structure_in_the_second_hollow": {"cell_A": [[3.1928, -1.8434, 0.0], [3.1928, 1.8434, 0.0], [0.0, 0.0, 24.0]], "fractional_positions": {"Se": "0.6667 0.6667 0.3122; 0.0000 0.0000 0.6878", "Hf": "0.3333 0.3333 0.3792; 0.3333 0.3333 0.6208", "S": "0.0000 0.0000 0.4370; 0.6667 0.6667 0.5630"}}, "run_times": ["r²SCAN+rVV10 relaxation in VASP, 6 runs (3 to 6 atoms): 65 to 500 s each on 8 vCPUs (AMD EPYC, Intel Xeon).", "r²SCAN+rVV10 relaxation in VASP, 6 runs (6 atoms): 331 to 465 s each on 16 vCPUs (AMD EPYC, Intel Xeon).", "r²SCAN+rVV10 single point and bands in VASP, 2 runs (6 atoms): 174 to 236 s each on 16 vCPUs (AMD EPYC).", "r²SCAN+rVV10 single points in VASP, 2 runs (6 atoms): 418 to 525 s each on 8 vCPUs (AMD EPYC).", "rev-vdW-DF2 relaxation in VASP, 10 runs (3 to 6 atoms): 26 to 522 s each on 8 vCPUs (AMD EPYC, Intel Xeon).", "rev-vdW-DF2 single point and bands in VASP, 2 runs (6 atoms): 117 to 121 s each on 8 vCPUs (AMD EPYC).", "rev-vdW-DF2 single point and bands with spin–orbit coupling in VASP, 2 runs (6 atoms): 230 to 274 s each on 16 vCPUs (AMD EPYC).", "rev-vdW-DF2 single points in VASP, 2 runs (6 atoms): 265 to 389 s each on 8 vCPUs (AMD EPYC).", "optB86b-vdW relaxation in VASP, 10 runs (3 to 6 atoms): 49 to 570 s each on 8 vCPUs (AMD EPYC, Intel Xeon).", "optB86b-vdW single point and bands in VASP, 2 runs (6 atoms): 92 to 231 s each on 8 vCPUs (AMD EPYC).", "optB86b-vdW single points in VASP, 2 runs (6 atoms): 231 to 334 s each on 8 vCPUs (AMD EPYC).", "LDA relaxation in VASP, 10 runs (3 to 6 atoms): 19 to 516 s each on 8 vCPUs (AMD EPYC, Intel Xeon).", "LDA single point and bands in VASP, 2 runs (6 atoms): 58 to 120 s each on 8 vCPUs (AMD EPYC).", "LDA single points in VASP, 2 runs (6 atoms): 249 to 330 s each on 8 vCPUs (AMD EPYC).", "HSE06-D3(BJ) single point in VASP, 4 runs (6 atoms): 361 to 1,642 s each on 32 vCPUs (AMD EPYC).", "r²SCAN+rVV10 single points with spin in VASP, 2 runs (6 atoms): 497 to 556 s each on 8 vCPUs (AMD EPYC).", "r²SCAN+rVV10 single points of the layers, together and alone, in VASP, 2 runs (6 atoms): 162 to 266 s each on 8 vCPUs (AMD EPYC)."]}